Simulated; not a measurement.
{"material": "amorphous SiO₂/largely crystalline HfO₂ with an oxide layer of 50% Ba and 50% Bi", "family": "dipole layers between amorphous silica and largely crystalline hafnia", "design": {"dopant": "Ba", "codopant": "Bi", "share": 50}, "added_cations_1e14_per_cm2": {"Ba": 3.63, "Bi": 3.63}, "method": "Learned potentials made this structure. NEP89 quenched the two films, and PET-MAD relaxed them, and then, with every mass set to 25 u, melted the middle of the stack at 5000 K, held it at 3200 K for 4.5 ps, cooled it to 1400 K in 9 ps and then to 100 K, and relaxed it. r²SCAN at 500 eV (PAW, Γ point, dipole correction) then relaxed it for up to 12 steps, towards 0.12 eV/Å. Atoms tagged 0 stayed where the potentials put them, and those tagged 2 moved as one body. The undoped stacks' and crystalline oxides' values were calculated beforehand in the DFT code, with the same PAW files. A threshold shift is the vacuum step of a blank, which is the same stack with a layer of HfO₂, less this stack's.", "check_against_measurements": "This method missed its check: for six elements, differences between mean shifts were 0.32 V off, where 0.25 was allowed and predicting no change gives 0.44. That supports a large change's direction, and not its size. The other quantities are unchecked. No measured shift was compared for Ba. No measured shift was compared for Bi.", "limits": "There is no silicon channel, gate metal or fixed charge, and the layer was put at the interface by hand. The potentials have no explicit long-range electrostatics. PET-MAD's energies favour large dipoles more than r²SCAN's do, so it probably exaggerates differences between layers. The slab's free faces can set its gap. The melt's height is fixed by an assumed volume for each oxide, which the added thickness mostly repeats.", "note": "This is one small glass. Its step scatters from glass to glass by 0.6 to 1.2 V, depending on the layer, so only the mean of many is a prediction. A state's shares are as the DFT code divides it among the atoms, and another division would give other shares.", "zero_of_the_shifts": "The blank only adds HfO₂ to HfO₂, which should shift nothing, yet its vacuum step lies 0.26 ± 0.05 V from that of the stack with no layer, for an unknown cause. So the zero of these shifts is unsure by about that much, and those from the blank were mostly more negative than the measured ones.", "threshold_shift_of_all_cells_V": {"mean": -1.156, "standard_error": 0.077, "cells": 127, "mean_from_the_stack_with_no_layer": -0.893}, "r2SCAN": {"vacuum_step_hafnia_less_silica_eV": -0.625, "slab_gap_eV": 3.893, "highest_filled_state_shares": {"Si": 0.0, "O": 0.93, "Hf": 0.04, "Bi": 0.03, "Ba": 0.0}, "lowest_empty_state_shares": {"Si": 0.01, "O": 0.47, "Hf": 0.05, "Bi": 0.45, "Ba": 0.03}, "threshold_shift_V": -0.616, "largest_force_left_eV_per_angstrom": 0.273, "dopants": {"Ba": {"effective_coordination_number": 5.31, "oxygen_bond_angstrom": 2.679, "share_of_its_oxygens_on_Si": 0.5, "share_of_its_oxygens_on_Hf": 0.5}, "Bi": {"effective_coordination_number": 3.75, "oxygen_bond_angstrom": 2.19, "share_of_its_oxygens_on_Si": 0.54, "share_of_its_oxygens_on_Hf": 0.38}}, "Si_O_Si_bridges": 41, "oxygens_on_one_Si": 14, "O_O_bonds": 0}, "structure_from_the_learned_potentials": {"cell_angstrom": [10.5, 10.5, 30.0], "elements": "Si Si O O O O Si Si O Si Si Si O O Si O O O O O Si Si Si O Si Si O O Si Si O Si O O O O O Si Si O O O O O O O O O O O Si O Si O O O Si O O O Si O O O O O O O O Si Si O O O O O Hf Hf Hf O O O Hf O O O O O Hf O Hf O Hf O O O O Hf O O Hf O Hf Hf Hf O O Hf Hf O Hf O O O O O Hf O O O O O Hf Hf Hf O Hf O Hf O O O O O O Hf O O O O O Hf O Hf O Bi O O O O Ba Bi Bi Ba Ba Bi O Ba O O O O", "tags": "111011101000100000101010100111110001000011100110010010100101111001100101112111111212122221212121122212221112112222121112212121122211112222221121111111111111111111", "positions_angstrom": [[0.942, 0.668, 11.989], [8.043, 1.11, 9.312], [2.163, 5.853, 9.796], [2.651, 1.291, 7.36], [2.137, 0.405, 13.045], [7.623, 9.536, 12.216], [3.33, 9.769, 13.015], [8.625, 1.405, 6.25], [9.184, 7.439, 12.376], [2.862, 2.906, 7.29], [1.826, 6.92, 8.643], [10.411, 3.842, 6.201], [3.649, 4.323, 18.93], [6.499, 3.457, 7.524], [7.624, 4.631, 7.568], [4.256, 3.054, 6.369], [7.015, 5.874, 6.744], [8.949, 10.359, 5.828], [2.998, 3.776, 14.378], [7.37, 8.236, 5.702], [8.637, 0.289, 12.006], [3.783, 0.12, 7.397], [2.506, 4.28, 10.029], [3.461, 9.398, 6.366], [7.766, 7.976, 11.831], [7.291, 8.768, 8.908], [8.755, 1.414, 7.894], [6.813, 1.414, 15.371], [0.261, 3.702, 11.558], [7.795, 3.948, 10.417], [0.483, 2.214, 12.205], [6.632, 5.487, 12.887], [2.096, 7.242, 5.497], [6.136, 8.044, 8.018], [7.091, 1.838, 5.764], [0.477, 3.29, 15.961], [9.135, 4.276, 7.113], [0.604, 6.722, 5.984], [6.324, 7.329, 6.555], [3.176, 3.6, 8.749], [1.032, 3.628, 10.15], [10.134, 10.37, 12.549], [7.313, 2.454, 9.92], [7.843, 4.937, 9.132], [9.776, 2.42, 5.619], [7.6, 7.913, 10.222], [1.691, 8.362, 9.437], [1.421, 3.504, 6.784], [3.222, 7.095, 7.82], [9.193, 3.868, 11.204], [3.409, 7.758, 6.342], [8.639, 8.682, 7.949], [7.881, 0.907, 16.425], [4.869, 7.239, 5.833], [3.411, 9.224, 11.441], [10.0, 7.893, 5.719], [8.78, 8.806, 6.301], [1.564, 0.257, 10.518], [7.026, 10.352, 9.156], [6.762, 4.494, 11.546], [2.081, 8.149, 15.399], [7.91, 5.248, 13.885], [0.509, 8.618, 15.359], [5.224, 0.85, 7.173], [3.758, 9.966, 8.858], [0.678, 4.784, 12.666], [3.396, 4.051, 11.354], [0.204, 5.249, 5.364], [0.657, 6.54, 7.602], [2.623, 9.575, 10.031], [5.748, 2.313, 6.652], [9.069, 0.594, 10.438], [7.53, 9.928, 17.128], [3.793, 2.427, 20.629], [7.925, 2.485, 24.631], [8.156, 2.072, 17.502], [9.563, 8.986, 16.784], [5.074, 4.229, 20.493], [4.911, 7.593, 20.485], [0.593, 1.675, 18.615], [3.616, 9.256, 20.572], [2.675, 5.99, 24.624], [10.192, 7.6, 20.354], [10.366, 2.488, 24.574], [2.892, 2.372, 17.117], [7.927, 5.984, 24.626], [2.668, 9.489, 24.628], [10.32, 7.741, 22.617], [9.071, 7.737, 24.203], [3.554, 7.427, 18.83], [6.484, 9.485, 23.103], [9.05, 2.776, 20.31], [9.072, 0.734, 24.206], [1.094, 4.314, 19.01], [7.597, 4.232, 22.814], [1.032, 7.396, 18.92], [3.071, 0.54, 18.972], [3.818, 0.736, 24.204], [5.07, 0.735, 22.619], [7.6, 0.733, 22.817], [2.436, 2.59, 19.149], [5.071, 7.734, 22.617], [3.818, 7.738, 24.201], [3.821, 4.237, 24.205], [10.343, 0.894, 20.352], [5.927, 0.675, 18.952], [1.081, 2.481, 20.972], [1.235, 5.99, 23.097], [7.205, 9.472, 19.157], [6.218, 5.954, 20.955], [6.485, 5.984, 23.102], [7.598, 7.736, 22.815], [5.07, 4.235, 22.62], [10.322, 0.736, 22.618], [0.7, 9.526, 20.707], [10.367, 5.989, 24.571], [2.425, 5.885, 19.462], [6.114, 7.856, 18.859], [6.196, 9.45, 20.965], [2.348, 7.74, 22.809], [2.35, 0.739, 22.812], [2.85, 8.566, 14.002], [6.484, 2.482, 23.104], [7.372, 2.237, 19.36], [1.232, 9.49, 23.098], [6.245, 2.432, 21.05], [4.598, 0.55, 20.53], [10.362, 9.49, 24.573], [1.235, 2.488, 23.1], [2.673, 2.489, 24.629], [8.774, 7.303, 16.019], [9.141, 5.871, 20.084], [8.495, 0.362, 19.916], [6.406, 3.925, 18.964], [5.109, 9.485, 24.571], [9.072, 4.234, 24.201], [5.115, 2.485, 24.577], [5.117, 5.989, 24.577], [7.92, 9.485, 24.636], [2.349, 4.238, 22.814], [3.725, 5.915, 20.932], [10.273, 4.298, 20.532], [10.321, 4.234, 22.615], [2.314, 9.092, 18.765], [2.074, 6.533, 15.297], [2.296, 4.369, 16.241], [8.919, 8.331, 18.856], [1.026, 6.022, 21.031], [2.809, 8.913, 16.677], [7.905, 1.549, 12.622], [9.055, 2.944, 14.269], [3.094, 5.398, 13.071], [9.746, 6.548, 14.181], [5.367, 2.248, 12.75], [7.572, 5.977, 18.01], [0.991, 1.251, 16.539], [5.261, 4.988, 13.54], [4.647, 0.361, 16.285], [0.549, 9.742, 17.886], [6.573, 7.052, 12.444], [4.606, 10.487, 13.617], [9.342, 0.406, 15.826]]}, "structure_after_r2SCAN": {"cell_angstrom": [10.5, 10.5, 30.0], "elements": "Si Si O O O O Si Si O Si Si Si O O Si O O O O O Si Si Si O Si Si O O Si Si O Si O O O O O Si Si O O O O O O O O O O O Si O Si O O O Si O O O Si O O O O O O O O Si Si O O O O O Hf Hf Hf O O O Hf O O O O O Hf O Hf O Hf O O O O Hf O O Hf O Hf Hf Hf O O Hf Hf O Hf O O O O O Hf O O O O O Hf Hf Hf O Hf O Hf O O O O O O Hf O O O O O Hf O Hf O Bi O O O O Ba Bi Bi Ba Ba Bi O Ba O O O O", "tags": "111011101000100000101010100111110001000011100110010010100101111001100101112111111212122221212121122212221112112222121112212121122211112222221121111111111111111111", "positions_angstrom": [[0.972, 0.483, 12.08], [8.078, 1.077, 9.317], [2.127, 5.833, 9.787], [2.651, 1.291, 7.36], [2.092, 0.011, 13.146], [7.68, 9.423, 12.198], [3.466, 9.613, 12.969], [8.625, 1.405, 6.25], [9.301, 7.253, 12.029], [2.862, 2.906, 7.29], [1.826, 6.92, 8.643], [10.411, 3.842, 6.201], [4.227, 3.584, 18.624], [6.499, 3.457, 7.524], [7.624, 4.631, 7.568], [4.256, 3.054, 6.369], [7.015, 5.874, 6.744], [8.949, 10.359, 5.828], [3.37, 3.431, 14.035], [7.37, 8.236, 5.702], [8.652, 0.208, 12.004], [3.783, 0.12, 7.397], [2.646, 4.313, 10.08], [3.461, 9.398, 6.366], [7.843, 7.874, 11.772], [7.291, 8.768, 8.908], [8.755, 1.414, 7.894], [7.489, 0.301, 15.099], [0.329, 3.511, 11.668], [7.911, 3.9, 10.377], [0.532, 2.029, 12.31], [6.96, 5.353, 12.916], [2.096, 7.242, 5.497], [6.136, 8.044, 8.018], [7.091, 1.838, 5.764], [0.824, 2.181, 15.46], [9.135, 4.276, 7.113], [0.604, 6.722, 5.984], [6.324, 7.329, 6.555], [3.176, 3.6, 8.749], [1.288, 3.509, 10.394], [10.12, 10.22, 12.55], [7.341, 2.424, 9.907], [7.843, 4.937, 9.132], [9.776, 2.42, 5.619], [7.465, 7.858, 10.198], [1.679, 8.359, 9.42], [1.421, 3.504, 6.784], [3.222, 7.095, 7.82], [9.357, 3.732, 11.03], [3.409, 7.758, 6.342], [8.639, 8.682, 7.949], [8.526, -0.105, 16.211], [4.869, 7.239, 5.833], [3.473, 9.085, 11.39], [10.0, 7.893, 5.719], [8.78, 8.806, 6.301], [1.636, 0.196, 10.598], [7.026, 10.352, 9.156], [6.93, 4.452, 11.535], [2.817, 7.652, 15.428], [8.325, 5.056, 13.74], [1.219, 7.885, 15.536], [5.224, 0.85, 7.173], [3.758, 9.966, 8.858], [0.624, 4.561, 12.861], [3.738, 4.166, 11.236], [0.204, 5.249, 5.364], [0.657, 6.54, 7.602], [2.65, 9.521, 10.032], [5.748, 2.313, 6.652], [9.094, 0.523, 10.429], [8.201, 8.966, 16.979], [4.351, 1.714, 20.367], [8.516, 1.619, 24.377], [8.674, 1.187, 17.183], [10.203, 8.039, 16.886], [5.632, 3.42, 20.223], [5.481, 6.785, 20.265], [1.141, 1.062, 18.196], [4.238, 8.534, 20.384], [3.266, 5.124, 24.37], [10.795, 6.721, 20.181], [10.958, 1.622, 24.32], [3.378, 1.822, 16.742], [8.518, 5.118, 24.372], [3.259, 8.623, 24.374], [10.911, 6.875, 22.363], [9.662, 6.871, 23.949], [4.089, 6.705, 18.679], [7.076, 8.619, 22.849], [9.645, 1.969, 19.908], [9.663, -0.132, 23.952], [1.662, 3.568, 18.722], [8.189, 3.366, 22.56], [1.558, 6.629, 18.632], [3.605, -0.14, 18.779], [4.41, -0.13, 23.95], [5.662, -0.131, 22.365], [8.191, -0.133, 22.564], [2.992, 1.876, 18.835], [5.662, 6.868, 22.363], [4.41, 6.872, 23.947], [4.412, 3.371, 23.951], [11.001, -0.023, 19.842], [6.484, -0.166, 18.696], [1.664, 1.6, 20.636], [1.826, 5.124, 22.844], [7.741, 8.645, 18.989], [6.809, 5.122, 20.675], [7.076, 5.118, 22.848], [8.19, 6.87, 22.562], [5.662, 3.369, 22.366], [10.913, -0.13, 22.364], [1.406, 8.646, 20.548], [10.959, 5.123, 24.317], [3.003, 5.114, 19.187], [6.649, 7.044, 18.635], [6.785, 8.604, 20.759], [2.94, 6.874, 22.555], [2.941, -0.127, 22.558], [3.348, 8.351, 14.008], [7.075, 1.616, 22.85], [7.948, 1.389, 19.082], [1.823, 8.624, 22.844], [6.81, 1.541, 20.773], [5.183, -0.144, 20.304], [10.954, 8.624, 24.319], [1.826, 1.622, 22.846], [3.265, 1.623, 24.375], [9.504, 6.41, 16.048], [9.751, 5.009, 19.909], [9.088, -0.452, 19.638], [6.939, 3.05, 18.678], [5.701, 8.619, 24.317], [9.663, 3.368, 23.947], [5.707, 1.619, 24.323], [5.708, 5.123, 24.323], [8.511, 8.619, 24.382], [2.941, 3.372, 22.56], [4.31, 5.085, 20.671], [10.881, 3.418, 20.283], [10.912, 3.368, 22.361], [2.901, 8.383, 18.755], [3.194, 6.086, 15.297], [2.394, 3.553, 15.886], [9.443, 7.464, 18.821], [1.65, 5.182, 20.772], [3.465, 8.444, 16.699], [7.955, 1.508, 12.587], [8.996, 2.556, 14.562], [3.668, 5.331, 13.211], [10.11, 6.329, 13.777], [5.354, 2.167, 12.236], [8.105, 5.173, 17.926], [1.519, 0.303, 16.229], [5.681, 4.787, 13.713], [5.178, -0.123, 16.026], [1.008, 9.148, 18.111], [6.758, 6.932, 12.564], [4.68, 10.528, 13.4], [10.028, -0.583, 15.743]]}, "run_times": ["melt and quench of 2 cells with the learned potential PET-MAD, 64 runs (162 atoms): 2,281 to 5,493 s each on 4 vCPUs (AMD EPYC, Intel Xeon).", "r²SCAN relaxation, 128 runs (162 atoms): 98 to 1,058 s each on 16 vCPUs (AMD EPYC, Intel Xeon).", "HSE06 single point, 4 runs (162 atoms): 398 to 1,083 s each on 16 vCPUs (AMD EPYC, Intel Xeon)."]}